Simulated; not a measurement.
{"step": "Ru(CH2CHCH2)2(cod)* + H* → Ru(CH2CHCH2)(cod)* + CH3CHCH2*", "abbreviations": {"cod": "1,5-cyclooctadiene, C8H12"}, "face": "Ru(0001)", "about": "Part of a network of reactions for the thermal atomic layer deposition of Ru on itself. The slab was cut from the crystal at rev-vdW-DF2's lattice (a = 2.711, c = 4.276 Å), and is 6.4 Å thick, with its lowest 50% of atoms held. In rev-vdW-DF2's tests of this slab with Cl, CO and an adatom, a finer k-mesh than the energies' moved an energy of adsorption by up to 0.01 eV (0.5%), a wider cell (where the site was the same) by 0.01 eV (0.6%), and more held layers by 0.07 eV (3.3%), where the percentages are of those energies' mean size.", "method": "Plane-wave PAW DFT in our DFT code. rev-vdW-DF2 made the structures and vibrations, from starts that learned potentials proposed, and r²SCAN+rVV10, optB88-vdW and RPBE are single points on those structures. optB88-vdW is close kin to rev-vdW-DF2, so their agreement shows little, and RPBE has no dispersion, so it binds large fragments too weakly. A star marks what is adsorbed. Each fragment is alone in its cell on a clean face, where a film that grows is crowded and rough. Energies are electronic, with no zero-point energy unless they say so. The slab is Ru100, with its lowest 50 atoms held, in a cell of 1.59 nm² by 27.5 Å, with a dipole correction. Its k-mesh is 2×2 shifted for structures and 3×3 shifted for energies, which are extrapolated from a Gaussian smearing of 0.2 eV. Each energy had a search for lower electronic states. rev-vdW-DF2's also tested for a magnet, and the other methods have spin only where it found one. Wavenumbers are with the slab held still, so by the reduced mass the stretch of a bond to one of its atoms is too low, by up to about half where that atom is much the lighter. Reactants and products are each at their lowest found, and apart, from runs that aren't among those timed here. For a metal complex that any cycle doses, a whole silane, H2, O2, O3 and N2O, that is only among the forms in which it lands from the gas. Atoms count as bonded within 1.22 times the sum of their covalent radii plus 0.1 Å, and hollows of different stacking aren't told apart.", "search": "The learned potential PET-MAD began 64 scans, and refined the lowest, which it also tried at 24 other places. Another learned potential climbed from 32 copies of the lowest tops. DFT tried 3 of the lowest paths, and a lower one may exist. Moves between sites and conformers are taken to be faster than the step. One calculator jumped between all these structures, which is the likely cause of any warning on its trajectory's energy.", "known_errors": ["Against 15 barriers of small molecules on Ru, Rh, Ir and NiAl, derived from measurements (three are those of functionals that match molecular beams, one of them RPBE), the mean absolute error was 0.41 eV (46% of the mean size) in rev-vdW-DF2, 0.50 (55%) in r²SCAN+rVV10, 0.35 (39%) in optB88-vdW and 0.16 (18%) in RPBE. On average rev-vdW-DF2 put the 7 from the gas 0.56 eV (77%) too low, the 5 splittings on the surface 0.29 eV (31%) too low and the 3 recombinations 0.28 eV (22%) too high. In rev-vdW-DF2, 29 differences between them of over 0.2 eV (0.87 on average) were 58% off, and 86% had the right sign. So rev-vdW-DF2 missed our pass mark (0.2 eV and 25%, with differences under 50% off and 85% right in sign). RPBE met it. Trends between faces are barely tested. No measured case had a halogen, a precursor or a large ligand, or was on Mo or a silicide.", "In all 26 whole reactions that were checked against tabulated enthalpies (of metal halides, carbonyls and RuO₄), all four methods put the way from the gaseous precursor to the film too far uphill, by a mean 1.6 to 1.9 eV a molecule (47% to 57% of the mean size). Their spread doesn't show this error, and how it's shared among the steps is unknown.", "A random 162 steps were searched again on PET-MAD alone, about three times as hard and from another seed. In rev-vdW-DF2 its top was over 0.1 eV lower (about 14% of a typical barrier) in 24, and that much higher in 11. Only 10 of the lower ones were converged saddles that lead to the products, and those were at most 0.5 eV lower.", "As a test of the program alone, VASP made r²SCAN+rVV10 single points on the same structures for 1099 steps of smaller fragments without spin. Its barriers differed from our DFT code's by a mean 0.004 eV (0.6% of their mean size), and by at most 0.03."], "outcome": "The top is a saddle that was converged on DFT's forces, with a negative curvature along its mode. DFT relaxations from its two sides gave the structures before and after it. Those could stop at 0.05 eV/Å, so either may be a shelf and no true minimum.", "top_above_the_reactants_eV": {"r²SCAN+rVV10": 1.32, "optB88-vdW": 1.22, "RPBE": 1.13}, "reaction_energy_eV": {"rev-vdW-DF2": -2.0, "r²SCAN+rVV10": -2.26, "optB88-vdW": -1.74, "RPBE": -1.2, "range": "1.06 eV, 59% of their mean size (0.52 eV without RPBE)", "signs": "agree"}, "rates": {"about": "By transition-state theory, at kT/h over the highest in free energy of the top and the two sides, with no tunnelling, diffusion or count of equivalent paths. Where two fragments meet, a constant is per site, and is to be multiplied by both coverages. The adsorbate's atoms vibrate harmonically on a rigid slab, with imaginary modes and those under 50 cm⁻¹ raised to that, which understates the entropy of what is loosely bound.", "°C": [200, 300, 400], "forward": {"rev-vdW-DF2_zero_point_change_to_the_top_eV": -0.08, "rev-vdW-DF2_prefactor_over_the_top_at_300_°C_per_s": "4.5e+13", "log10_rate_constant_per_s": {"rev-vdW-DF2": [1.2, 3.4, 5.0], "r²SCAN+rVV10": [0.3, 2.7, 4.4], "optB88-vdW": [1.3, 3.6, 5.1], "RPBE": [2.3, 4.3, 5.8], "range": [2.0, 1.6, 1.4], "range_without_RPBE": [1.0, 0.9, 0.7]}}, "backward": {"rev-vdW-DF2_zero_point_change_to_the_top_eV": 0.05, "rev-vdW-DF2_prefactor_over_the_top_at_300_°C_per_s": "1.7e+13", "log10_rate_constant_per_s": {"rev-vdW-DF2": [-21.9, -15.7, -11.4], "r²SCAN+rVV10": [-25.5, -18.7, -13.9], "optB88-vdW": [-18.9, -13.3, -9.3], "RPBE": [-12.3, -7.8, -4.6], "range": [13.2, 10.9, 9.3], "range_without_RPBE": [6.6, 5.4, 4.6]}}}, "in_rev-vdW-DF2": {"apart": {"Ru(CH2CHCH2)2(cod)*": "C to 2 Ru; H to 1 Ru; C to 1 Ru", "H*": "H to 3 Ru", "Ru(CH2CHCH2)(cod)*": "Ru to 3 Ru; C to 2 Ru; H to 1 Ru; C to 1 Ru (×2)", "CH3CHCH2*": "C to 3 Ru; H to 1 Ru; C to 1 Ru"}, "along_the_path": {"before": {"eV_against_the_top_on_the_structures_mesh": -0.95, "parting_Ru1–C7_Å": 2.29, "forming_C2–H38_Å": 2.69, "bonded": "C to 1 Ru (×3); H to 2 Ru"}, "top": {"eV_against_the_top_on_the_structures_mesh": 0.0, "parting_Ru1–C7_Å": 2.65, "forming_C2–H38_Å": 1.4, "bonded": "C to 1 Ru (×2); C to 2 Ru; H to 1 Ru"}, "after": {"eV_against_the_top_on_the_structures_mesh": -0.13, "parting_Ru1–C7_Å": 2.95, "forming_C2–H38_Å": 1.18, "bonded": "C to 1 Ru (×2); C to 2 Ru; H to 1 Ru (×3)"}}, "at_the_top": {"bonds_to_the_slab_Å": {"C2–Ru(s)": [2.26], "C5–Ru(s)": [2.27, 2.41], "C7–Ru(s)": [2.15], "H38–Ru(s)": [1.74]}, "own_bonds_Å": {"C2–C5": 1.47, "C5–C7": 1.47, "Ru1–H9": 2.0, "Ru1–C10": 2.25, "Ru1–C13": 2.18, "C10–C13": 1.41, "Ru1–C15": 2.18, "C13–C15": 1.43, "Ru1–C18": 2.16, "Ru1–C20": 2.19, "C18–C20": 1.41, "C20–C22": 1.51, "C22–C25": 1.54, "Ru1–C28": 2.16, "C25–C28": 1.53, "Ru1–C30": 2.17, "C28–C30": 1.42, "C30–C32": 1.51, "C18–C35": 1.52, "C32–C35": 1.54, "C2–H38": 1.4}, "bader_charge_e": -0.04, "bader_charges_e": {"Ru1": 0.69, "C2": -0.12, "C5": -0.16, "C7": -0.2, "C10": -0.13, "C13": -0.07, "C15": -0.11, "C18": -0.15, "C20": -0.09, "C22": 0.06, "C25": 0.05, "C28": -0.08, "C30": -0.1, "C32": 0.05, "C35": 0.04}, "work_function_eV": {"clean": 5.29, "with_it": 3.88}, "d_band_centre_of_the_bonded_atoms_when_clean_eV": -1.46, "largest_move_of_a_slab_atom_Å": 0.17, "wavenumbers_cm-1": "717i 28 32 44 51 71 79 123 134 156 162 179 185 219 224 263 273 286 313 316 324 357 374 381 389 410 448 451 475 514 548 555 589 679 686 712 747 757 765 798 807 814 834 839 851 864 875 902 907 910 914 938 950 958 962 973 984 992 1003 1029 1053 1073 1087 1097 1113 1147 1160 1165 1184 1188 1208 1215 1221 1267 1272 1283 1300 1315 1320 1336 1350 1355 1388 1413 1423 1426 1445 1448 1455 1462 1486 1665 2585 2639 2665 2700 2850 2895 2909 2920 2942 2957 2961 2977 2991 3013 3017 3020 3023 3025 3037 3063 3097 3106", "structure_Å": "Ru1 0.00 0.00 4.29; C2 -0.09 -2.23 2.41; H3 0.60 -1.63 3.06; H4 -0.28 -3.22 2.83; C5 -1.29 -1.52 1.93; H6 -2.24 -2.13 2.05; C7 -1.52 -0.08 2.12; H8 -2.50 0.21 2.48; H9 -0.70 0.59 2.51; C10 -1.28 -1.13 5.75; H11 -0.79 -1.00 6.72; H12 -1.57 -2.15 5.50; C13 -2.00 -0.07 5.16; H14 -2.80 -0.30 4.45; C15 -1.49 1.26 5.27; H16 -1.94 2.03 4.64; H17 -1.09 1.62 6.22; C18 1.66 0.63 3.06; H19 1.36 0.31 2.02; C20 1.02 1.79 3.55; H21 0.34 2.33 2.87; C22 1.58 2.62 4.68; H23 2.39 3.27 4.31; H24 0.78 3.30 5.03; C25 2.06 1.75 5.85; H26 3.13 1.51 5.74; H27 1.97 2.31 6.79; C28 1.26 0.45 5.98; H29 0.66 0.40 6.89; C30 1.67 -0.79 5.43; H31 1.35 -1.70 5.96; C32 2.90 -0.97 4.56; H33 3.81 -1.01 5.19; H34 2.84 -1.96 4.06; C35 3.02 0.13 3.48; H36 3.65 0.96 3.82; H37 3.53 -0.29 2.59; H38 0.92 -2.62 1.53; Ru(s) 0.04 -2.01 0.17; Ru(s) -2.69 -2.02 0.02; Ru(s) -1.32 0.41 0.03"}}, "notes": ["Ru(CH2CHCH2)2(cod)* is taken as it lands from the gas, with no full bond from its Ru to the slab. A form with one may be much lower, and may be the one in which it lands on another face.", "Whatever has over nine atoms other than H is in a wider cell than the rest. Each energy is taken against its own cell's clean slab."], "run_times": ["a search for a fragment's poses with the learned potential PET-MAD (137 atoms): 1,658 s on 16 vCPUs (Intel Xeon).", "a search for a step's saddles with the learned potential PET-MAD (138 atoms): 6,831 s on 16 vCPUs (AMD EPYC).", "rev-vdW-DF2 search for a saddle and its ends in our DFT code, with the learned potential PET-MAD choosing the steps (138 atoms): 11,848 s on 16 vCPUs (Intel Xeon).", "rev-vdW-DF2 relaxation of a slab in our DFT code (100 atoms): 82 s on 16 vCPUs (AMD EPYC).", "rev-vdW-DF2 single point on a slab in our DFT code, with a search for lower electronic states, 3 runs (100 to 138 atoms): 43 to 1,369 s each on 16 vCPUs (AMD EPYC, Intel Xeon).", "r²SCAN+rVV10 single point on a slab in our DFT code, with a search for lower electronic states, 2 runs (100 to 138 atoms): 330 to 917 s each on 16 vCPUs (AMD EPYC, Intel Xeon).", "optB88-vdW single point on a slab in our DFT code, with a search for lower electronic states, 2 runs (100 to 138 atoms): 94 to 140 s each on 16 vCPUs (AMD EPYC).", "RPBE single point on a slab in our DFT code, with a search for lower electronic states, 2 runs (100 to 138 atoms): 73 to 96 s each on 16 vCPUs (AMD EPYC).", "searches for saddles and their ends with a learned potential, and not DFT (138 atoms): 28 s on one shared H100.", "rev-vdW-DF2 force constants of an adsorbate by finite differences in our DFT code, 7 runs (138 atoms): 1,231 to 2,542 s each on 16 vCPUs (AMD EPYC, Intel Xeon)."]}